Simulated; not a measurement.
{"formula": "NaSrAuSe2", "space_group": "P2/c", "property": "electric field gradients and quadrupole couplings", "method": {"name": "r²SCAN+rVV10", "program": "dft", "known_error": "These runs use's own PAW data, which differ from the ground state's."}, "notes": ["The gradients are for atoms at rest. Vzz is the tensor's principal value of largest size. A coupling is the size of eQVzz/h, for the isotope's tabulated quadrupole moment Q (Stone, IAEA, INDC(NDS)-0833, 2021).", "Spin–orbit coupling is left out, which can move the gradients at and beside Au. In our tests it moved some heavy elements' by next to nothing, and Bi's in Bi₂Se₃ by over half.", "The remaining notes are on the crystal's structure and ground state.", "The gap in r²SCAN+rVV10 is typically 20 to 30% too narrow, by our tests.", "With spin–orbit coupling a gap in r²SCAN+rVV10 is usually too narrow, so it needn't be nearer the real one than the gap without."], "values": {"sites": {"Na": {"Vzz_1e21_V_per_m2": -0.56, "asymmetry": 0.79, "isotope": "23Na", "quadrupole_coupling_size_MHz": 1.41, "highest_NQR_line_MHz": 0.777}, "Sr": {"Vzz_1e21_V_per_m2": 2.72, "asymmetry": 0.27, "isotope": "87Sr", "quadrupole_coupling_size_MHz": 20.0, "highest_NQR_line_MHz": 3.32}, "Au": {"Vzz_1e21_V_per_m2": -50.6, "asymmetry": 0.06, "Vzz_axis": "towards a neighbouring Se", "isotope": "197Au", "quadrupole_coupling_size_MHz": 669, "highest_NQR_line_MHz": 335}, "Se": {"Vzz_1e21_V_per_m2": 22.8, "asymmetry": 0.07}}}, "structure": {"cell": {"a": 7.238, "b": 4.809, "c": 7.946, "beta": 103.19}, "sites": [["Na", "2e", 0, 0.4721, 0.25], ["Sr", "2f", 0.5, 0.7992, 0.25], ["Au", "2a", 0, 0, 0], ["Se", "4g", 0.2807, 0.2903, 0.0393]], "relaxed_in": "r²SCAN+rVV10", "starting_structure": "a calculated one from the Alexandria database"}, "ground_state": {"method": "r²SCAN+rVV10", "program": "dft", "energy_above_hull_meV_per_atom": 30, "magnetic_order": "none"}, "notes_on_the_results": {"notes": ["Among the atoms of Au, Vzz lies along 2 different directions.", "By Löwdin's projections in the DFT code, Au's d orbitals hold 9.72 electrons, and dxy + dx²−y² − (dxz + dyz)/2 − dz² is +0.22, with z along the axis of Vzz. These counts move charge from anions to cations, so they compare only between sites with like neighbours, and to about 0.03 electron. A positive imbalance makes Vzz more positive, but uneven p orbitals, which aren't counted, often outweigh it.", "The gradient at Au is less sure than the known error says. Those of linear gold(I) were 11 to 38% too small, and those of square-planar gold(III) up to 1.9 mm/s off, most of all where the measured one is near zero."]}, "run_times": {"this_property": ["r²SCAN+rVV10 single point with electric field gradients (10 atoms, 150 k-points): 57 s on 4 vCPUs (Intel Xeon).", "r²SCAN+rVV10 single point (10 atoms, 150 k-points): 5 s on 16 vCPUs (AMD EPYC).", "Together these used 5.1 vCPU-minutes."]}}